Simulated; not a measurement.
{"formula": "Au2InBi", "space_group": "Pmmn", "property": "Mössbauer parameters", "of": {"nucleus": "197Au"}, "method": {"name": "r²SCAN", "program": "dft", "known_error": "Those of linear gold(I) were 11 to 38% too small, and those of square-planar gold(III) up to 1.9 mm/s off, most of all where the measured one is near zero."}, "notes": ["Spin–orbit coupling is left out, which can move the gradients at and beside Au, In and Bi. In our tests it moved some heavy elements' by next to nothing, and Bi's in Bi₂Se₃ by over half.", "The line was fitted to shifts from −1.47 to +2.45 mm/s, so one outside that range may be further off."], "caution": "The crystal's structure or ground state is in some doubt; see the notes after the results.", "values": {"sites": {"Au": {"isomer_shift_mm_per_s": null, "quadrupole_splitting_mm_per_s": -1.79, "Vzz_1e21_V_per_m2": -16.8, "asymmetry": 0.03, "Vzz_axis": "along b (towards a neighbouring Au)"}}}, "structure": {"origin_choice": 2, "cell": {"a": 4.412, "b": 5.556, "c": 7.846}, "sites": [["Au", "4e", 0.25, 0.5024, 0.2331], ["In", "2a", 0.25, 0.25, 0.9188], ["Bi", "2b", 0.25, 0.75, 0.5808]], "relaxed_in": "r²SCAN", "starting_structure": "a guess, made by putting other elements into another crystal's structure, and relaxing or resizing it with learned potentials"}, "ground_state": {"method": "r²SCAN", "program": "dft", "energy_above_hull_meV_per_atom": 0, "magnetic_order": "none"}, "notes_on_the_results": {"notes": ["The parameters are for atoms at rest. Velocities are for the γ ray of 77.3 keV. The splitting has the sign of eQVzz, for the ground level's tabulated quadrupole moment Q of +547 mb (Stone, IAEA, INDC(NDS)-0833, 2021).", "At Au the isomer shift comes out as +2.51 mm/s.", "By Löwdin's projections in the DFT code, Au's d orbitals hold 9.65 electrons, and dxy + dx²−y² − (dxz + dyz)/2 − dz² is +0.01, with z along the axis of Vzz. These counts move charge from anions to cations, so they compare only between sites with like neighbours, and to about 0.03 electron. A positive imbalance makes Vzz more positive, but uneven p orbitals, which aren't counted, often outweigh it.", "The isomer shift is against a source in Pt, from the density at the nucleus by a straight line that is fitted to the measured shifts of 12 sites. It misses those by nearly a fifth of their range, so the shift isn't given as a value.", "The remaining notes are on the crystal's structure and ground state.", "Learned potentials relaxed some other structures of this formula and put them higher, and DFT didn't calculate them, so one may still be lower."]}, "run_times": {"this_property": ["r²SCAN single point with electric field gradients (8 atoms, 2,112 k-points): 1.8 min on 4 vCPUs (Intel Xeon).", "r²SCAN single point with electric field gradients on a coarser k-mesh as a check (8 atoms, 960 k-points): 63 s on 4 vCPUs (Intel Xeon).", "r²SCAN single point (8 atoms, 450 k-points): 33 s on 4 vCPUs (AMD EPYC).", "Together these used 14 vCPU-minutes."]}}